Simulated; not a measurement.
{"series": "A molecule breaks one of a surface atom's bonds (the etchant: F₂; the proton's relay: none; the surface: Si(100)-(2×1), with one H on each dimer atom; the site: 1; the bond: to *SiH (a dimer bond); the atom's bonds to the solid: 3)", "what_changes": "the atom's end groups", "about": "These values are gathered from the members' own records, and the series may have further members that aren't given here. A pair of members is compared in the methods that have both. The methods disagree on it if two put it in opposite orders, each by more than any stated margin, and it's otherwise too close to tell if one is within that margin. Signs are counted likewise. A percentage is null where the mean size is within the margin. Agreement between methods doesn't show that they're right.", "quantities": [{"quantity": "the reaction energy, in eV", "methods_and_checks": ["Plane-wave PAW DFT on slabs in the DFT code, with no zero-point terms. A learned potential proposed the structures, r²SCAN+rVV10 converged them, and any other method is a single point on those. Where 17 saddles from the same search were set against experiments, mostly for small molecules on silicon and metals, r²SCAN+rVV10's energy from the gas was off by 0.38 eV on average (70% of their mean size), and too low in 16. Against seven measured activation energies of eliminations from silanes, halodisilanes and germanes in the gas, r²SCAN+rVV10 with zero-point terms was off by 0.18 eV on average (8%), and missed our mark on the changes between like reactions (0.28 eV off, or about 100% of their mean size). On those molecules ωB97M-V (7%) and CCSD(T) (5%) met our marks. The highest step of one atom's removal didn't predict the measured activation energies of eight whole etches of Si and SiO₂, and missed our mark. Three of those, all by halogens or their atoms, had a stage for which no path to a stable product was found, and the other five were off by 0.8 eV on average (about 80%). RPBE has no dispersion term, so can put a state that dispersion binds, as it does a large adsorbed molecule, far too high. The methods' agreement is therefore also counted without it."], "members": [{"member": "F", "note": "Its own record lists a doubt. A search for the etchant's first reaction there has a record of its own. It's to the lowest product found. The first search's product gives -8.21 eV in r²SCAN+rVV10.", "r²SCAN+rVV10": -8.27, "HSE06-D3(BJ)": -8.05, "rev-vdW-DF2": -7.84, "RPBE": -7.16, "ωB97M-V": -8.4}, {"member": "H", "note": "Its own record lists a doubt. A search for the etchant's first reaction there has a record of its own. It's to the lowest product found. The first search's product gives -7.86 eV in r²SCAN+rVV10.", "r²SCAN+rVV10": -7.94, "HSE06-D3(BJ)": -7.77, "rev-vdW-DF2": -7.57, "RPBE": -6.98, "ωB97M-V": -8.06}], "agreement": {"margin": 0.03, "all methods but RPBE": {"on_each_member's_sign": {"agree": 2, "disagree": 0}, "on_each_pair's_order": {"agree": 1, "disagree": 0}}, "all methods": {"on_each_member's_sign": {"agree": 2, "disagree": 0}, "on_each_pair's_order": {"agree": 1, "disagree": 0}}, "HSE06-D3(BJ) against r²SCAN+rVV10": {"on_each_member's_sign": {"agree": 2, "disagree": 0}, "on_each_pair's_order": {"agree": 1, "disagree": 0}, "mean_difference": 0.195, "mean_absolute_difference_as_percent_of_the_mean_size": 2.4, "mean_absolute_difference_in_changes_between_members_as_percent_of_their_mean_size": 15.2}, "rev-vdW-DF2 against r²SCAN+rVV10": {"on_each_member's_sign": {"agree": 2, "disagree": 0}, "on_each_pair's_order": {"agree": 1, "disagree": 0}, "mean_difference": 0.4, "mean_absolute_difference_as_percent_of_the_mean_size": 4.9, "mean_absolute_difference_in_changes_between_members_as_percent_of_their_mean_size": 18.2}, "ωB97M-V against r²SCAN+rVV10": {"on_each_member's_sign": {"agree": 2, "disagree": 0}, "on_each_pair's_order": {"agree": 1, "disagree": 0}, "mean_difference": -0.125, "mean_absolute_difference_as_percent_of_the_mean_size": 1.5, "mean_absolute_difference_in_changes_between_members_as_percent_of_their_mean_size": 3.0}, "RPBE against r²SCAN+rVV10": {"on_each_member's_sign": {"agree": 2, "disagree": 0}, "on_each_pair's_order": {"agree": 1, "disagree": 0}, "mean_difference": 1.03, "mean_absolute_difference_as_percent_of_the_mean_size": 12.8, "mean_absolute_difference_in_changes_between_members_as_percent_of_their_mean_size": 45.5}}}]}